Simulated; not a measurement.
{"formula": "Rb4Pa3US12", "space_group": "Im-3m", "property": "refractive index and optical absorption", "method": {"name": "r²SCAN+rVV10 by independent particles, moved to HSE06's gap, without excitons, local fields, phonons or spin–orbit coupling", "program": "dft", "known_error": "We have no test on magnets, and in our tests on 54 other crystals with direct gaps over 1.2 eV, it missed the refractive index measured below the gap by 3% on average."}, "notes": ["Spin–orbit coupling, which is left out, splits a partly filled f shell, and may change the gap and this spectrum markedly.", "The onsets share the error of HSE06's gap. We have no test on such magnets, and in our tests on four magnetic dioxides of actinides HSE06 missed the measured gap by 0.3 eV on average.", "The remaining notes are on the crystal's structure and ground state.", "Few compounds of Pa have been made, so a missing competing phase is likelier than usual.", "A partly filled 5f shell has several states in r²SCAN, and a calculation can end in one that is up to 0.1 eV per atom above the lowest, with another gap and another ranking of the magnetic orders.", "The ground state's moments on uranium are the spins alone, without the orbital moments that spin–orbit coupling brings. The real moments on uranium, and their order, may be quite different, or they may vanish.", "r²SCAN puts the filled 5f levels of uranium too high and the empty ones too low, so the real gap may be much wider than r²SCAN's.", "With spin–orbit coupling a gap in r²SCAN+rVV10 is usually too narrow, so it needn't be nearer the real one than the gap without.", "r²SCAN+rVV10 can choose the wrong magnetic order, or give one to a crystal that really has none."], "caution": "Some of these results are doubtful; see the notes after them.", "values": {"refractive_index_at_long_wavelengths": 2.65, "electronic_permittivity": 7.01, "refractive_index_at_589_nm": 3.27, "abbe_number": null, "onset_of_direct_absorption_at_1_per_μm_eV": 1.81, "onset_above_band_gap_eV": 0.01, "onset_of_direct_absorption_at_10_per_μm_eV": 1.9, "direct_absorption_at_589_nm_per_μm": 10, "efficiency_of_an_ideal_solar_cell_0.5_μm_thick_by_direct_absorption_percent": 26.7}, "structure": {"cell": {"a": 10.45}, "sites": [["Rb", "8c", 0.25, 0.25, 0.25], ["Pa", "6b", 0, 0.5, 0.5], ["U", "2a", 0, 0, 0], ["S", "12d", 0.25, 0, 0.5], ["S", "12e", 0.249, 0, 0]], "relaxed_in": "r²SCAN+rVV10", "starting_structure": "a calculated one from the Alexandria database"}, "ground_state": {"method": "r²SCAN+rVV10", "program": "dft", "energy_above_hull_meV_per_atom": 1, "magnetic_order": "antiferromagnetic"}, "notes_on_the_results": {"notes": ["Every transition is moved up by 0.64 eV, which makes the least direct gap 1.80 eV, as in HSE06. That is also its band gap. The calculated cell, of 40 atoms, is nearly 8 copies of a smaller one, whose bands it folds together, so the least direct gap here may be an indirect gap of that smaller cell.", "The transition across r²SCAN+rVV10's least direct gap is weak: its Kane energy 2|p|²/m is 0.50 eV, as a mean over polarisations. Several states lie at each end, and the Kane energy is summed over those at one end. The first transition at that point whose mean Kane energy is 1 eV or more lies 0.34 eV higher.", "The polarisations' onsets lie close together: their spread, from where one reaches 1 per μm to where all do, is 0.02 eV.", "Up to 9 eV, the mean ε₂, smoothed by 0.1 eV, has peaks of 7.0 at 2.4 eV, 8.3 at 4.5 eV and 5.1 at 8.2 eV.", "Light of 589 nm lies above the direct gap, so the index there is the real part of a complex one, which we haven't tested and which can change fast with the wavelength. The mean index doesn't rise from 656 nm to 486, where it is 3.60 and 2.70, so it has no Abbe number.", "Sunlight (AM1.5G) offers 19.7 mA/cm² above the band gap of 1.80 eV, of which a film 500 nm thick on a mirror, with no reflection at its front, absorbs 19.4. With only the radiative loss of a perfect absorber with that gap, a film's efficiency would be 26.7%.", "In a magnet one shift for all transitions is crude, and those within an ion's own shell, which colour many such crystals, are missing. Its magnetic order, with its orbitals, has less symmetry than the given structure, and so adds to any difference between polarisations. Domains, or warmth, would average that part out. With Pa and uranium, spin–orbit coupling could lower the edge by anything from almost nothing to about 1.2 eV, and no value from this spectrum is corrected for that. If p, d or f levels of Pa and uranium form a band edge, spin–orbit coupling mixes them, which can brighten a weak or forbidden transition, though not one that parity forbids. r²SCAN+rVV10 misplaces the f levels of Pa and uranium, so the transitions from or to them are unreliable.", "The order of its spins splits polarisations that the given structure makes alike, so the spread of the onsets is unsure, and the birefringence may owe something to that order.", "The remaining notes are on the crystal's structure and ground state.", "The spins lie 9.0 Å or more apart and hardly couple, so they would be paramagnetic at all but the lowest temperatures.", "The ground state's band edges weren't searched for again with spin–orbit coupling, so its gap with that may be too wide."]}, "run_times": {"this_property": ["HSE06 single point with band energies, 2 runs (40 atoms, 4 k-points, bands at 5 k-points, spin-polarised): 17 to 34 min each on 32 vCPUs (Intel Xeon).", "PBEsol+U single point, 2 runs (40 atoms, 3 k-points, spin-polarised): 61 s to 6.5 min each on 4 vCPUs (Intel Xeon).", "PBEsol+U search for the lowest filling of the orbitals (40 atoms, 3 k-points, spin-polarised, light settings): 13 min on 4 vCPUs (Intel Xeon).", "r²SCAN+rVV10 single point with independent-particle optics, 2 runs (40 atoms, 32 k-points, spin-polarised): 2.8 min (1 k-point for the optics, 158 empty bands) and 76 min (297 empty bands, k·p interpolation between the k-points) on 16 vCPUs (Intel Xeon).", "Together these used 50 vCPU-hours."]}}